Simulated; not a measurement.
{"formula": "AgCrF6", "space_group": "P-1", "property": "magnetic ground state among collinear orders", "method": {"name": "r²SCAN+U (U = 1 eV on Cr)", "program": "dft", "known_error": "On oxides and halides with a U in our tests, it told rightly whether a magnet has a net moment or is an antiferromagnet in 158 of 184, missed measured ordered moments by 0.3 μB on average, and gave an order to 10 of 11 that really have none. Its competing phases and elements may have used one too. Put on one zero, their energies agreed within 0.13 meV per atom in nine of ten, but about one magnetic run in fifty ended in another state."}, "notes": ["The moments are spins alone, and a site's is that within a sphere whose radius is about 0.4 of its atom's shortest bond.", "A label such as F1 counts that element's sites, in the structure's order."], "caution": "Some of these results are doubtful; see the notes after them.", "values": {"magnetic_order": "ferrimagnetic", "kind_of_order_is_decided_in_this_method": true, "net_moment_μB_per_formula_unit": 1.0, "magnetisation_T": 0.11, "site_moments_μB": {"Ag": -0.57, "Cr": 1.57, "F1": -0.07, "F2": -0.07}, "list_of_orders": [{"order": "the ground state's order (spins opposed in all of the Ag–Cr pairs at 3.61 Å, all at 3.71 Å, all at 3.94 Å and none of the Ag–Ag pairs at 5.12 Å)", "energy_meV_per_magnetic_atom": -51}, {"order": "spins opposed in all of the Ag–Cr pairs at 3.61 Å, all at 3.71 Å, half at 3.94 Å and half of the Ag–Ag pairs at 5.12 Å", "energy_meV_per_magnetic_atom": -49}, {"order": "spins opposed in all of the Ag–Cr pairs at 3.61 Å, all at 3.71 Å, none at 3.94 Å and all of the Ag–Ag pairs at 5.12 Å", "energy_meV_per_magnetic_atom": -47}, {"order": "parallel spins", "energy_meV_per_magnetic_atom": 0}]}, "structure": {"cell": {"a": 4.903, "b": 5.095, "c": 5.399, "alpha": 64.86, "beta": 88.52, "gamma": 60.37}, "sites": [["Ag", "1a", 0, 0, 0], ["Cr", "1f", 0.5, 0, 0.5], ["F", "2i", 0.1278, 0.1432, 0.2808], ["F", "2i", 0.2645, 0.1644, 0.7346], ["F", "2i", 0.4522, 0.4058, 0.287]], "relaxed_in": "r²SCAN+U (U = 1 eV on Cr)", "starting_structure": "a calculated one, made by putting other elements into a structure from the Materials Project or the Crystallography Open Database and relaxing it with the learned potential PET-OMat"}, "ground_state": {"method": "r²SCAN+U", "program": "dft", "energy_above_hull_meV_per_atom": 0}, "notes_on_the_results": {"notes": ["By their coarse meshes of k-points, the list's energies can be several meV off.", "Spins are opposed in all of the Ag–Cr pairs at 3.60 Å and in all at 3.69 Å.", "This is the lowest state found from 21 collinear starts. The list's distances and energies, per Ag or Cr atom, are from rougher runs with fewer k-points, on the structure relaxed from parallel spins. With the two compared states relaxed and with the full k-points, this state lies 58 meV per Ag or Cr atom below parallel spins. The list leaves out further states, from −40 up.", "The electrons with a U may settle in several states, and this is the lowest that a search found in this cell. A run that starts from free atoms' orbitals, with high parallel spins, ends instead in another insulating state. Before DFT's relaxation, which may have begun from a structure that a learned potential had relaxed, that lies 3 meV per atom above the lowest state that a search of the orbitals finds.", "The crystal has moments on Ag, which has no U, and in our tests on such compounds the gap in r²SCAN+U was typically a third of HSE06's."]}}